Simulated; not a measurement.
{"formula": "Ca3BiSb", "space_group": "Pmmn", "property": "refractive index and optical absorption", "method": {"name": "r²SCAN with spin–orbit coupling, by independent particles, with the shift that would give HSE06's gap without the coupling, and without excitons, local fields or phonons", "program": "dft", "known_error": "In our tests it missed 15 measured gaps of compounds of Tl, Pb or Bi by 0.4 eV on average, mostly too low, and eight refractive indices were 4% too high."}, "notes": ["Each transition is smeared by 0.1 eV, which limits how well an onset is placed.", "The remaining notes are on the crystal's structure and ground state.", "Without spin–orbit coupling, the gap in r²SCAN+rVV10 of a compound of Pb, Bi or Po can be far wider than the real one, as it is in PbTe and Bi₂Te₃.", "With spin–orbit coupling a gap in r²SCAN+rVV10 is usually too narrow, so it needn't be nearer the real one than the gap without."], "structure": {"origin_choice": 2, "cell": {"a": 4.706, "b": 7.545, "c": 9.397}, "sites": [["Ca", "2a", 0.25, 0.25, 0.0648], ["Ca", "4e", 0.25, 0.0154, 0.6735], ["Bi", "2b", 0.25, 0.75, 0.1477], ["Sb", "2a", 0.25, 0.25, 0.3949]], "relaxed_in": "r²SCAN+rVV10", "starting_structure": "a calculated one from the Alexandria database"}, "values": {"refractive_index_at_long_wavelengths": 3.14, "electronic_permittivity": 9.84, "refractive_index_at_589_nm": 3.9, "refractive_index_at_589_nm_by_polarisation": {"along a": 3.76, "along b": 3.8, "along c": 4.12}, "birefringence_at_long_wavelengths": 0.132, "birefringence_at_589_nm": 0.364, "abbe_number": null, "onset_of_direct_absorption_at_1_per_μm_eV": 1.46, "onset_above_band_gap_eV": 0.62, "onset_of_direct_absorption_at_10_per_μm_eV": 1.73, "direct_absorption_at_589_nm_per_μm": 20, "efficiency_of_an_ideal_solar_cell_0.5_μm_thick_by_direct_absorption_percent": 16.5}, "ground_state": {"method": "r²SCAN+rVV10", "program": "dft", "energy_above_hull_meV_per_atom": 23, "magnetic_order": "none"}, "notes_on_the_results": {"notes": ["Every transition is moved up by 0.16 eV, which without the coupling would make the least direct gap 1.08 eV, as in HSE06. The coupling narrows r²SCAN's least direct gap by 0.17 eV, to 0.75 eV, which the shift makes 0.91 eV. It narrows r²SCAN's band gap by 0.18 eV, and the same change turns the 1.03 eV in HSE06 into 0.85 eV.", "Direct absorption that is under 1 per μm, but can still matter in a thick piece, begins at the least direct gap of 0.91 eV.", "The polarisations' onsets lie close together: their spread, from where one reaches 1 per μm to where all do, is 0.06 eV.", "Up to 8 eV, the mean ε₂, smoothed, has a peak of 15 at 2.8 eV.", "Light of 589 nm lies above the direct gap, so the index there is the real part of a complex one, which we haven't tested and which can change fast with the wavelength. The mean index doesn't rise from 656 nm to 486, where it is 3.96 and 3.94, so it has no Abbe number.", "Sunlight (AM1.5G) offers 52.4 mA/cm² above the band gap of 0.85 eV, of which a film 500 nm thick on a mirror, with no reflection at its front, absorbs 32.7 by direct transitions. With only the radiative loss of a perfect absorber with that gap, a film's efficiency would be 16.5%.", "Without the coupling, by the same functional and shift, absorption would reach 1 per μm at 1.72 eV, which is 0.69 eV above its band gap of 1.03 eV; the spread between polarisations would be 0.18 eV; at 589 nm the absorption would be 20 per μm and the index 4.13; a film's efficiency would be 16.3%."]}, "run_times": {"this_property": ["r²SCAN single point, 2 runs (10 atoms): 7 s (45 k-points) and 16 s (108 k-points) on 4 vCPUs (AMD EPYC).", "r²SCAN single point with band energies (10 atoms, 72 k-points, bands at 88 k-points): 11 s on 16 vCPUs (AMD EPYC).", "r²SCAN single point with band energies, 2 runs (10 atoms, 72 k-points): 15 s (bands at 10 k-points) and 16 s (bands at 11 k-points) on 4 vCPUs (AMD EPYC).", "HSE06 single point with band energies (10 atoms, 54 k-points, bands at 5 k-points): 37 s on 16 vCPUs (AMD EPYC).", "r²SCAN+SOC single point with band energies (10 atoms, 54 k-points, with a search for the band edges over many further k-points): 14 s on 16 vCPUs (AMD EPYC).", "r²SCAN+SOC ground state and band symmetries (10 atoms, 96 k-points): 85 s on 16 vCPUs (AMD EPYC).", "r²SCAN+SOC single point with independent-particle optics (10 atoms, 72 k-points, 1,944-point k-mesh for the optics, 176 empty bands): 45 min on 32 vCPUs (AMD EPYC).", "r²SCAN single point with independent-particle optics (10 atoms, 72 k-points, 1,944-point k-mesh for the optics, 88 empty bands): 2.2 min on 16 vCPUs (AMD EPYC).", "r²SCAN single point with independent-particle optics (10 atoms, 108 k-points, 88 empty bands): 11 min on 4 vCPUs (AMD EPYC).", "Together these used 26 vCPU-hours."]}}